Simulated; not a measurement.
{"formula": "HgCdOSe", "space_group": "Pca2_1", "property": "electric field gradients and quadrupole couplings", "method": {"name": "r²SCAN", "program": "dft", "known_error": "These runs use's own PAW data, which differ from the ground state's."}, "notes": ["The gradients are for atoms at rest. Vzz is the tensor's principal value of largest size. A coupling is the size of eQVzz/h, for the isotope's tabulated quadrupole moment Q (Stone, IAEA, INDC(NDS)-0833, 2021).", "Spin–orbit coupling is left out, which can move the gradients at and beside Hg. In our tests it moved some heavy elements' by next to nothing, and Bi's in Bi₂Se₃ by over half.", "We haven't compared a gradient at Hg with measurement, so the known error doesn't cover it."], "caution": "Some of these results are doubtful; see the notes after them.", "structure": {"cell": {"a": 6.701, "b": 7.968, "c": 6.433}, "sites": [["Hg", "4a", 0.0278, 0.141, 0], ["Cd", "4a", 0.1232, 0.5764, 0.1081], ["O", "4a", 0.0877, 0.5959, 0.4464], ["Se", "4a", 0.0694, 0.1651, 0.4222]], "relaxed_in": "r²SCAN", "starting_structure": "a calculated one from the Open Quantum Materials Database"}, "values": {"sites": {"Hg": {"Vzz_1e21_V_per_m2": -21.4, "asymmetry": 0.17, "Vzz_axis": "at 28° to its shortest bond (to O)", "isotope": "201Hg", "quadrupole_coupling_size_MHz": 200, "highest_NQR_line_MHz": 101}, "Cd": {"Vzz_1e21_V_per_m2": 11.2, "asymmetry": 0.45}, "O": {"Vzz_1e21_V_per_m2": -2.33, "asymmetry": 0.55, "isotope": "17O", "quadrupole_coupling_size_MHz": 1.44, "highest_NQR_line_MHz": 0.41}, "Se": {"Vzz_1e21_V_per_m2": 12.6, "asymmetry": 0.2}}}, "ground_state": {"method": "r²SCAN", "program": "dft", "energy_above_hull_meV_per_atom": 127, "magnetic_order": "none"}, "notes_on_the_results": {"notes": ["At Cd, O and Se, a coarser mesh of k-points may change the gradient by up to a quarter, or by 0.04 × 10²¹ V/m² where it is small.", "The remaining notes are on the crystal's structure and ground state.", "The ground state's bands, in r²SCAN, touch or overlap only slightly, and that functional can close a real gap."]}, "run_times": {"this_property": ["r²SCAN single point with electric field gradients (16 atoms, 560 k-points): 2.6 min on 4 vCPUs (Intel Xeon).", "r²SCAN single point with electric field gradients on a coarser k-mesh as a check (16 atoms, 280 k-points): 2.3 min on 4 vCPUs (Intel Xeon).", "Together these used 20 vCPU-minutes."]}}